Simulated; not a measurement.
{"formula": "Y2Cu2In", "space_group": "P4/mbm", "property": "optical response and colour of a metal", "method": {"name": "r²SCAN", "program": "dft", "known_error": "In our tests on 21 metals, its reflectance near 633 nm missed the measured one by 4 percentage points in the median, but by 19 to 28 in copper, TiN and AuAl₂, and in an earlier test by 38 in VN."}, "notes": ["The spectrum is that of independent particles, without local fields or spin–orbit coupling. The free electrons' damping isn't calculated, but taken as 0.1 eV. The transitions between bands are smeared by 0.1 eV, and their lifetimes, which would smooth peaks and dips, are left out.", "A reflectance is a flat surface's at normal incidence, and the colour is that of its mirror reflection in daylight. They and ε are means over polarisations. The film is free-standing and has that mean ε, and the sunlight is AM1.5G. The sphere is far smaller than the wavelength, and a value for a range is a mean over photon energy. The dip is the lowest clear local minimum from 390 to 750 nm, and its place is only rough.", "r²SCAN puts the filled d bands of Cu too high, so any transitions from them begin too low, in a true metal by some tenths of an eV.", "The lowest plasmon is taken as the first energy at which ε₁ rises through zero with an ε₂ under 2, or under 5 if that zero is sharp. The strongest peak of energy loss can lie far higher. Over 8 eV ε₁ often grazes zero, so the plasmon can be many eV wide, and another zero could have counted. Its energy hasn't been tested against measurement."], "structure": {"cell": {"a": 7.503, "c": 3.744}, "sites": [["Y", "4g", 0.1739, 0.6739, 0], ["Cu", "4h", 0.381, 0.881, 0.5], ["In", "2b", 0, 0, 0.5]], "relaxed_in": "r²SCAN", "starting_structure": "a calculated one from the Materials Project"}, "values": {"unscreened_plasma_energy_of_free_electrons_eV": 4.01, "least_unscreened_plasma_energy_over_polarisations_eV": 3.35, "polarisation_of_plasmon_and_onset": "along c", "lowest_plasmon_eV": 13.09, "interband_onset_eV": null, "reflectance_percent": {"450 nm": 46, "550 nm": 43, "633 nm": 54, "650 nm": 55}, "permittivity_at_633_nm": {"ε1": -3.4, "ε2": 15}, "dip_in_reflectance": {"wavelength_nm": 540, "reflectance_percent": 43}, "interband_ε2": {"0.5 eV": 49, "0.75 eV": 31, "1 eV": 34, "1.25 eV": 27, "1.5 eV": 16, "2 eV": 14, "3 eV": 13, "5 eV": 6.0}, "plasmonic_quality_−ε1/ε2_at_633_nm": 0.23, "colour_CIELAB": {"L*": 73, "a*": 6, "b*": 0, "C*": 6}, "sunlight_absorbed_by_an_opaque_piece_percent": 41, "daylight_through_a_10_nm_film_percent": 34, "width_of_hyperbolic_range_eV": 0.0, "absorption_of_a_small_sphere_in_water_um2_per_um3": {"400 to 700 nm": 20, "700 to 1350 nm": 6.1}, "mean_interband_ε2_from_800_to_2500_nm": 30}, "ground_state": {"method": "r²SCAN", "program": "dft", "energy_above_hull_meV_per_atom": 0, "magnetic_order": "none"}, "notes_on_the_results": {"notes": ["The free electrons' plasma energy is 4.01 eV (3.3 across c and 5.1 along c). The plasmon is given for light polarised along c, where the crystal conducts best. That polarisation's ε₁ first rises through zero at 2.13 eV, but with an ε₂ of 5.8 that is too damped to count as a plasmon. The lowest zero that is sharp, or has little loss, is the plasmon at 13.09 eV.", "For light polarised along c, the ε₂ of the transitions between bands is already over 1 at 0.3 eV, the lowest energy that is looked at, so no onset is given. A clear window, in which it stays under 1 just above the plasmon, is looked for only where the plasmon lies under 5 eV.", "At 633 nm, depending on the polarisation, it reflects 57% across c and 49% along c, a contrast of 8 points.", "Between 0.5 and 5 eV, a small sphere of it in water absorbs with its most prominent peak at 2.08 eV, where its cross-section for each volume is 20 μm² per μm³ and ε is −0.93 + 5.8i for the polarisation that absorbs most. By 5 eV that cross-section has risen further, to 83. The sphere's plasmon needs ε₁ near −3.5 and a small ε₂.", "From 2.13 eV to 2.90 eV, ε₁ is negative for one polarisation and positive for another, and that is the widest of several such stretches. But to count as hyperbolic it has to be larger in size than ε₂ in both, and no such range is 0.05 eV wide. Within that stretch it comes nearest at 2.52 eV, where ε is −2.1 + 14i across c and 5.5 + 11i along c."]}, "run_times": {"this_property": ["r²SCAN single point with independent-particle optics (10 atoms, 256 k-points, 81 empty bands): 27 min on 4 vCPUs (Intel Xeon 6975P-C)."]}}